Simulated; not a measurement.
{"material": "amorphous B₂O₃ on InGaP₂", "family": "amorphous insulators on silicon, germanium and other cubic channels", "design": {"channel": "InGaP2", "host": "B", "guest": null, "share": 0.2, "nitrogen": 0}, "what": "one periodic stack of amorphous B₂O₃ and InGaP₂(001), with two interfaces", "formula": "Ga24In24B66O111P40", "method": "A stack is periodic, with two abrupt interfaces on InGaP₂(001), and has no native oxide, interlayer, hydrogen or fixed charge. Both of the channel's faces end in Ga and In. The insulator has just enough extra anions to take the electrons of the faces' cut bonds. The channel is an unstrained, ordered cell of eight atoms, and not a random alloy. The insulator was melted and quenched between the faces by the learned potential PET-MAD, with every mass set to 25 u, under restraints that keep the channel whole, its back bonds free of anions, the anions apart and the film unpolarised. Then r²SCAN relaxed it for up to about eight steps at one k-point, with the channel's inner planes held, and lined up the two sides by the potentials at their atoms. The insulator's edges are medians over 6 cells of the glass alone, which PET-MAD quenched and r²SCAN relaxed. They are from PBE0 with 1/ε∞ of exact exchange, in one snapshot of PET-MAD's zero-point and 300 K vibrations. The channel's edges are HSE06's at r²SCAN's lattice, with the valence edge raised as spin–orbit coupling raises r²SCAN's. The code is our DFT code, but for the channel's lattice and spin–orbit shift and the glass's ε∞, which are VASP's.", "check_against_measurements": {"summary": "This method failed its check, against internal photoemission from one group on 12 channels and photoemission from seven groups on silicon. Between channels, a change in the insulator's conduction edge over the channel's valence edge was 0.68 eV off (root mean square), where 0.5 was allowed and predicting no change gives 0.70. A change of insulator was 0.69 eV off for electrons, against 0.64, and 0.87 for holes, against 0.92. Without silica, both were about twice as far off as predicting no change. Against internal photoemission, the conduction edges of insulators other than silica lay 0.5 eV too low on silicon, on average, and 0.5 eV too high on germanium. Barriers for holes were 0.7 eV too high on average, and Al₂O₃'s and HfO₂'s on silicon 0.9 to 2.3 eV too high. Nine of the alloy channels weren't compared, SiGe among them. The channel's gap, which the barrier for electrons subtracts, is unchecked, as are the density, the permittivity and the bonds.", "properties": {}}, "caveats": ["The potential feels no long-range field, and it sets where the ions near the interface end up, and so the interface's dipole. Melting eight pairs again in r²SCAN moved their mean barriers by up to 0.7 eV, and the standard errors leave that out.", "A stack has a gap if r²SCAN gives it over 0.3 eV at its one k-point. The others are averaged in, and the mean is unsound if they are the majority.", "By our own rule, a cell is partly crystallised if its cations' strongest Bragg peak is over half a perfect crystal's. Glassy ones have 0.15 to 0.4 of it, and some lie between.", "The hybrid's gaps of these glasses can miss those of real films by about 2 eV either way. Silica's is 9.9 eV against a measured 8.9 (Afanas'ev and Stesmans, 2000)."], "this_stack": {"electron_barrier_ev": 4.168, "hole_barrier_ev": 4.474, "r2scan_gap_at_one_k_point_ev": 2.157}, "mean_of_all_stacks": {"electron_barrier_ev": 4.426, "hole_barrier_ev": 4.216, "percent_with_a_gap": 100.0}, "partly_crystallised": false, "strongest_bragg_peak_of_the_cations": 0.122, "mean_atom_of_the_channel_faces": {"bonds_to_insulator_anions": 1.938, "bonds_to_insulator_cations": 0.062, "bonds_along_the_face": 0.0, "share_with_under_four_bonds": 0.125}, "largest_force_left_ev_angstrom": 0.229, "quench_ps": 13.8, "structure_from_learned_potential": {"lattice_angstrom": [[11.355, 0.0, 0.0], [0.0, 11.355, 0.0], [0.0, 0.0, 35.191]], "sites_fractional": [["Ga", 0.0009, 0.9987, 0.3911], ["In", 0.2321, 0.2357, 0.4104], ["Ga", 0.983, 0.4903, 0.4002], ["In", 0.2614, 0.7634, 0.4031], ["Ga", 0.5061, 0.0113, 0.3954], ["In", 0.7153, 0.2191, 0.4008], ["Ga", 0.5226, 0.5176, 0.405], ["In", 0.7352, 0.7361, 0.4046], ["P", 0.1122, 0.366, 0.365], ["P", 0.3778, 0.1371, 0.3628], ["P", 0.1256, 0.8749, 0.3586], ["P", 0.3908, 0.6286, 0.3646], ["P", 0.6145, 0.3759, 0.3626], ["P", 0.8814, 0.1329, 0.3608], ["P", 0.6171, 0.8713, 0.3614], ["P", 0.8893, 0.6342, 0.3633], ["Ga", 0.0011, 0.2521, 0.3217], ["In", 0.2566, 0.0072, 0.3211], ["Ga", 0.0031, 0.7518, 0.3218], ["In", 0.2511, 0.4993, 0.3254], ["Ga", 0.4986, 0.2558, 0.3228], ["In", 0.7506, 0.9988, 0.322], ["Ga", 0.4999, 0.749, 0.3224], ["In", 0.753, 0.5016, 0.324], ["P", 0.1144, 0.125, 0.2823], ["P", 0.3856, 0.375, 0.2823], ["P", 0.1144, 0.625, 0.2823], ["P", 0.3856, 0.875, 0.2823], ["P", 0.6144, 0.125, 0.2823], ["P", 0.8856, 0.375, 0.2823], ["P", 0.6144, 0.625, 0.2823], ["P", 0.8856, 0.875, 0.2823], ["Ga", 0.0, 0.0, 0.242], ["In", 0.25, 0.25, 0.242], ["Ga", 0.0, 0.5, 0.242], ["In", 0.25, 0.75, 0.242], ["Ga", 0.5, 0.0, 0.242], ["In", 0.75, 0.25, 0.242], ["Ga", 0.5, 0.5, 0.242], ["In", 0.75, 0.75, 0.242], ["P", 0.1144, 0.375, 0.2017], ["P", 0.3856, 0.125, 0.2017], ["P", 0.1144, 0.875, 0.2017], ["P", 0.3856, 0.625, 0.2017], ["P", 0.6144, 0.375, 0.2017], ["P", 0.8856, 0.125, 0.2017], ["P", 0.6144, 0.875, 0.2017], ["P", 0.8856, 0.625, 0.2017], ["Ga", 0.0, 0.25, 0.1613], ["In", 0.25, 0.0, 0.1613], ["Ga", 0.0, 0.75, 0.1613], ["In", 0.25, 0.5, 0.1613], ["Ga", 0.5, 0.25, 0.1613], ["In", 0.75, 0.0, 0.1613], ["Ga", 0.5, 0.75, 0.1613], ["In", 0.75, 0.5, 0.1613], ["P", 0.1144, 0.125, 0.121], ["P", 0.3856, 0.375, 0.121], ["P", 0.1144, 0.625, 0.121], ["P", 0.3856, 0.875, 0.121], ["P", 0.6144, 0.125, 0.121], ["P", 0.8856, 0.375, 0.121], ["P", 0.6144, 0.625, 0.121], ["P", 0.8856, 0.875, 0.121], ["Ga", 0.9931, 0.0019, 0.0816], ["In", 0.2479, 0.2522, 0.0808], ["Ga", 0.9978, 0.5006, 0.0798], ["In", 0.2562, 0.7432, 0.0814], ["Ga", 0.496, 0.0045, 0.0842], ["In", 0.7568, 0.2486, 0.0783], ["Ga", 0.505, 0.4978, 0.0819], ["In", 0.7527, 0.7517, 0.0792], ["P", 0.1057, 0.367, 0.0402], ["P", 0.3863, 0.122, 0.0426], ["P", 0.1203, 0.8822, 0.0474], ["P", 0.3838, 0.607, 0.0416], ["P", 0.6306, 0.3939, 0.0393], ["P", 0.8776, 0.1094, 0.0358], ["P", 0.6047, 0.8861, 0.0446], ["P", 0.8949, 0.6305, 0.0368], ["Ga", 0.0197, 0.2144, 0.9987], ["In", 0.24, 0.0035, 0.0032], ["Ga", 0.0393, 0.7518, 0.0042], ["In", 0.2421, 0.4803, 0.9999], ["Ga", 0.5046, 0.2559, 0.0112], ["In", 0.7153, 0.0066, 0.9955], ["Ga", 0.4838, 0.7596, 0.01], ["In", 0.7311, 0.5493, 0.9936], ["O", 0.9499, 0.842, 0.8977], ["B", 0.6517, 0.7194, 0.8802], ["B", 0.4567, 0.1025, 0.5367], ["O", 0.0055, 0.9547, 0.475], ["B", 0.8287, 0.0771, 0.5228], ["O", 0.862, 0.3906, 0.9097], ["O", 0.1488, 0.833, 0.9202], ["B", 0.7426, 0.2458, 0.4954], ["B", 0.6719, 0.7667, 0.719], ["O", 0.7357, 0.5199, 0.544], ["O", 0.3244, 0.8053, 0.4724], ["B", 0.3494, 0.8181, 0.8372], ["B", 0.9759, 0.1681, 0.5654], ["B", 0.406, 0.8829, 0.4578], ["O", 0.6097, 0.0937, 0.4229], ["O", 0.4823, 0.4011, 0.5586], ["O", 0.9416, 0.1061, 0.5963], ["O", 0.6627, 0.674, 0.744], ["O", 0.7947, 0.5675, 0.9413], ["B", 0.5563, 0.3276, 0.8365], ["B", 0.902, 0.3205, 0.7345], ["O", 0.028, 0.9899, 0.8582], ["B", 0.2673, 0.5955, 0.5133], ["O", 0.0426, 0.472, 0.7749], ["O", 0.0549, 0.08, 0.797], ["O", 0.4785, 0.3456, 0.4933], ["B", 0.7838, 0.6535, 0.6715], ["B", 0.027, 0.8322, 0.9272], ["B", 0.9858, 0.663, 0.6435], ["O", 0.9021, 0.6738, 0.6707], ["B", 0.1187, 0.3125, 0.5928], ["O", 0.1755, 0.9281, 0.7723], ["O", 0.4024, 0.5301, 0.7936], ["O", 0.5245, 0.001, 0.5402], ["O", 0.0968, 0.0807, 0.4279], ["B", 0.0662, 0.9816, 0.7742], ["O", 0.9104, 0.1932, 0.9119], ["B", 0.2459, 0.0837, 0.6851], ["O", 0.8132, 0.4759, 0.482], ["B", 0.3421, 0.5947, 0.8195], ["O", 0.0262, 0.7897, 0.566], ["O", 0.0156, 0.3436, 0.7221], ["O", 0.1839, 0.6852, 0.9871], ["B", 0.4487, 0.4236, 0.7833], ["O", 0.0672, 0.503, 0.8542], ["O", 0.6373, 0.8776, 0.7282], ["B", 0.7656, 0.8831, 0.5077], ["O", 0.5701, 0.963, 0.7862], ["O", 0.886, 0.5739, 0.8816], ["B", 0.8575, 0.1446, 0.6944], ["B", 0.2649, 0.9704, 0.75], ["O", 0.4727, 0.3358, 0.8092], ["O", 0.6561, 0.1496, 0.9132], ["O", 0.2088, 0.3974, 0.6656], ["O", 0.2912, 0.8335, 0.8711], ["B", 0.4711, 0.459, 0.7124], ["O", 0.9006, 0.8985, 0.4185], ["O", 0.0554, 0.499, 0.4455], ["B", 0.765, 0.4438, 0.5163], ["B", 0.9624, 0.6894, 0.5601], ["B", 0.2774, 0.8083, 0.5094], ["O", 0.1313, 0.6895, 0.4344], ["B", 0.0194, 0.0846, 0.8337], ["O", 0.2125, 0.5589, 0.4819], ["B", 0.6045, 0.2104, 0.9415], ["O", 0.8882, 0.4889, 0.8208], ["O", 0.4058, 0.9142, 0.8231], ["O", 0.6163, 0.7064, 0.9815], ["O", 0.6026, 0.1622, 0.9779], ["B", 0.8466, 0.5108, 0.9126], ["O", 0.2666, 0.5424, 0.8446], ["O", 0.9225, 0.1464, 0.5314], ["O", 0.8346, 0.237, 0.7182], ["O", 0.6093, 0.7359, 0.9158], ["O", 0.8769, 0.1635, 0.6566], ["O", 0.343, 0.8326, 0.9862], ["O", 0.7685, 0.9843, 0.7678], ["B", 0.1326, 0.5862, 0.4538], ["O", 0.0452, 0.7628, 0.6332], ["B", 0.9139, 0.8986, 0.4566], ["B", 0.5687, 0.6035, 0.5975], ["B", 0.6569, 0.943, 0.7603], ["O", 0.368, 0.4887, 0.6953], ["O", 0.4095, 0.3514, 0.9802], ["B", 0.2593, 0.0268, 0.5145], ["B", 0.6343, 0.5346, 0.836], ["O", 0.4919, 0.9326, 0.4783], ["O", 0.8249, 0.84, 0.4762], ["B", 0.6887, 0.6605, 0.7815], ["O", 0.1399, 0.1303, 0.9798], ["B", 0.2566, 0.445, 0.6979], ["O", 0.7551, 0.2878, 0.4584], ["B", 0.2114, 0.2827, 0.6555], ["B", 0.9308, 0.4461, 0.7873], ["O", 0.8491, 0.4093, 0.4167], ["O", 0.6269, 0.6147, 0.428], ["O", 0.7598, 0.7417, 0.7986], ["B", 0.283, 0.734, 0.9707], ["B", 0.7916, 0.7941, 0.8319], ["O", 0.3345, 0.515, 0.5317], ["B", 0.6167, 0.5285, 0.6622], ["O", 0.5123, 0.2052, 0.5431], ["B", 0.4047, 0.3473, 0.4616], ["B", 0.0932, 0.0323, 0.4641], ["O", 0.8446, 0.6995, 0.5538], ["O", 0.8221, 0.9613, 0.5311], ["O", 0.0173, 0.5811, 0.5616], ["O", 0.8576, 0.379, 0.7655], ["B", 0.8851, 0.1897, 0.8737], ["O", 0.7221, 0.8011, 0.8634], ["O", 0.0134, 0.5554, 0.6286], ["O", 0.5621, 0.3219, 0.9349], ["B", 0.4849, 0.3169, 0.5309], ["B", 0.142, 0.9894, 0.6359], ["O", 0.6499, 0.5604, 0.7986], ["B", 0.343, 0.5522, 0.9374], ["O", 0.9338, 0.3112, 0.9679], ["O", 0.6252, 0.4202, 0.8474], ["O", 0.2612, 0.9128, 0.5268], ["B", 0.9485, 0.5223, 0.8526], ["O", 0.3394, 0.1053, 0.528], ["B", 0.0841, 0.4228, 0.7418], ["B", 0.9581, 0.8933, 0.863], ["B", 0.8643, 0.9883, 0.7441], ["B", 0.8103, 0.3994, 0.4521], ["B", 0.4518, 0.9393, 0.7881], ["B", 0.5554, 0.9285, 0.5115], ["O", 0.1365, 0.9229, 0.6036], ["O", 0.3503, 0.6732, 0.9445], ["O", 0.3153, 0.2677, 0.4595], ["B", 0.0552, 0.5233, 0.5934], ["B", 0.9549, 0.1025, 0.6347], ["O", 0.9736, 0.1868, 0.8472], ["O", 0.243, 0.4917, 0.9426], ["O", 0.6926, 0.889, 0.9532], ["O", 0.7409, 0.3267, 0.5236], ["B", 0.4694, 0.3885, 0.948], ["O", 0.4809, 0.6055, 0.5709], ["O", 0.5758, 0.4782, 0.6945], ["O", 0.0552, 0.2576, 0.5652], ["O", 0.8564, 0.0332, 0.7082], ["O", 0.1303, 0.4311, 0.5908], ["O", 0.6748, 0.6572, 0.5892], ["O", 0.6503, 0.8538, 0.5125], ["O", 0.1943, 0.4556, 0.7309], ["O", 0.8979, 0.8501, 0.8324], ["O", 0.7409, 0.1277, 0.501], ["B", 0.6451, 0.7817, 0.9494], ["O", 0.1687, 0.2457, 0.621], ["B", 0.7516, 0.6256, 0.5614], ["O", 0.2349, 0.0427, 0.7209], ["O", 0.4251, 0.4254, 0.433], ["O", 0.3928, 0.9071, 0.4201], ["B", 0.4315, 0.5095, 0.5539], ["O", 0.2545, 0.2031, 0.6812], ["O", 0.0429, 0.0402, 0.6516], ["B", 0.1962, 0.7831, 0.8875], ["O", 0.9718, 0.9426, 0.7546], ["O", 0.179, 0.0658, 0.4886], ["O", 0.5455, 0.5554, 0.6322], ["O", 0.4746, 0.4012, 0.7465], ["B", 0.6657, 0.1887, 0.8759], ["O", 0.7736, 0.1861, 0.8593], ["O", 0.7129, 0.745, 0.6836], ["O", 0.256, 0.7078, 0.528], ["O", 0.7367, 0.5494, 0.6605], ["B", 0.0702, 0.8237, 0.6003], ["B", 0.159, 0.5784, 0.8578], ["O", 0.1388, 0.6863, 0.8738], ["O", 0.4486, 0.4939, 0.9309], ["O", 0.5691, 0.2239, 0.8563], ["O", 0.2454, 0.0085, 0.6543], ["O", 0.6183, 0.617, 0.8634], ["O", 0.3819, 0.9497, 0.7566], ["B", 0.9038, 0.2987, 0.931], ["O", 0.9823, 0.8233, 0.9626], ["O", 0.361, 0.714, 0.818]]}, "structure_after_r2scan": {"lattice_angstrom": [[11.355, 0.0, 0.0], [0.0, 11.355, 0.0], [0.0, 0.0, 35.191]], "sites_fractional": [["Ga", 0.9944, 0.9903, 0.3942], ["In", 0.234, 0.2398, 0.4094], ["Ga", 0.986, 0.4915, 0.3994], ["In", 0.2639, 0.7643, 0.4043], ["Ga", 0.5049, 0.0101, 0.3955], ["In", 0.7181, 0.2192, 0.4002], ["Ga", 0.5146, 0.5122, 0.4039], ["In", 0.7296, 0.7319, 0.4041], ["P", 0.1104, 0.3641, 0.3643], ["P", 0.3757, 0.1351, 0.3629], ["P", 0.1216, 0.8706, 0.3606], ["P", 0.3866, 0.6282, 0.3642], ["P", 0.6122, 0.3735, 0.3625], ["P", 0.8821, 0.1282, 0.3615], ["P", 0.6133, 0.8682, 0.3613], ["P", 0.8868, 0.6338, 0.3634], ["Ga", 0.9991, 0.2488, 0.3216], ["In", 0.2522, 0.0032, 0.3219], ["Ga", 0.0012, 0.7504, 0.3217], ["In", 0.2492, 0.4975, 0.325], ["Ga", 0.4975, 0.253, 0.3225], ["In", 0.7488, 0.9966, 0.3224], ["Ga", 0.4975, 0.7471, 0.3219], ["In", 0.7516, 0.4997, 0.324], ["P", 0.1144, 0.125, 0.2823], ["P", 0.3856, 0.375, 0.2823], ["P", 0.1144, 0.625, 0.2823], ["P", 0.3856, 0.875, 0.2823], ["P", 0.6144, 0.125, 0.2823], ["P", 0.8856, 0.375, 0.2823], ["P", 0.6144, 0.625, 0.2823], ["P", 0.8856, 0.875, 0.2823], ["Ga", 0.0, 0.0, 0.242], ["In", 0.25, 0.25, 0.242], ["Ga", 0.0, 0.5, 0.242], ["In", 0.25, 0.75, 0.242], ["Ga", 0.5, 0.0, 0.242], ["In", 0.75, 0.25, 0.242], ["Ga", 0.5, 0.5, 0.242], ["In", 0.75, 0.75, 0.242], ["P", 0.1144, 0.375, 0.2017], ["P", 0.3856, 0.125, 0.2017], ["P", 0.1144, 0.875, 0.2017], ["P", 0.3856, 0.625, 0.2017], ["P", 0.6144, 0.375, 0.2017], ["P", 0.8856, 0.125, 0.2017], ["P", 0.6144, 0.875, 0.2017], ["P", 0.8856, 0.625, 0.2017], ["Ga", 0.0, 0.25, 0.1613], ["In", 0.25, 0.0, 0.1613], ["Ga", 0.0, 0.75, 0.1613], ["In", 0.25, 0.5, 0.1613], ["Ga", 0.5, 0.25, 0.1613], ["In", 0.75, 0.0, 0.1613], ["Ga", 0.5, 0.75, 0.1613], ["In", 0.75, 0.5, 0.1613], ["P", 0.1144, 0.125, 0.121], ["P", 0.3856, 0.375, 0.121], ["P", 0.1144, 0.625, 0.121], ["P", 0.3856, 0.875, 0.121], ["P", 0.6144, 0.125, 0.121], ["P", 0.8856, 0.375, 0.121], ["P", 0.6144, 0.625, 0.121], ["P", 0.8856, 0.875, 0.121], ["Ga", 0.9936, 0.0016, 0.0813], ["In", 0.2489, 0.2509, 0.0802], ["Ga", 0.9983, 0.4997, 0.0797], ["In", 0.258, 0.7413, 0.0818], ["Ga", 0.4963, 0.0044, 0.0837], ["In", 0.7578, 0.2468, 0.078], ["Ga", 0.5059, 0.496, 0.0818], ["In", 0.7531, 0.7514, 0.0793], ["P", 0.1043, 0.3645, 0.0396], ["P", 0.386, 0.1199, 0.041], ["P", 0.1251, 0.8835, 0.0481], ["P", 0.3838, 0.6043, 0.0414], ["P", 0.6299, 0.3906, 0.0389], ["P", 0.8775, 0.1072, 0.0349], ["P", 0.6052, 0.8852, 0.0442], ["P", 0.8953, 0.6305, 0.0368], ["Ga", 0.0209, 0.2115, 0.9976], ["In", 0.2406, 0.9996, 0.0006], ["Ga", 0.0418, 0.7528, 0.0058], ["In", 0.2416, 0.4784, 0.9994], ["Ga", 0.5048, 0.2537, 0.0092], ["In", 0.715, 0.0043, 0.9939], ["Ga", 0.4835, 0.7578, 0.0099], ["In", 0.7297, 0.5473, 0.9945], ["O", 0.9642, 0.8672, 0.9013], ["B", 0.6752, 0.7133, 0.8813], ["B", 0.4115, 0.1077, 0.5376], ["O", 0.9511, 0.9971, 0.4766], ["B", 0.796, 0.0945, 0.5291], ["O", 0.8688, 0.3936, 0.9089], ["O", 0.162, 0.8552, 0.9252], ["B", 0.7206, 0.2586, 0.4955], ["B", 0.6741, 0.8095, 0.7246], ["O", 0.7161, 0.5435, 0.5389], ["O", 0.362, 0.7948, 0.478], ["B", 0.3829, 0.8543, 0.8468], ["B", 0.9344, 0.1883, 0.5768], ["B", 0.4159, 0.8873, 0.4597], ["O", 0.6144, 0.0911, 0.4209], ["O", 0.4574, 0.4022, 0.5607], ["O", 0.9327, 0.1067, 0.6047], ["O", 0.6648, 0.712, 0.7476], ["O", 0.7992, 0.5654, 0.9431], ["B", 0.5836, 0.3393, 0.836], ["B", 0.922, 0.3381, 0.7441], ["O", 0.067, 0.9877, 0.858], ["B", 0.2487, 0.6056, 0.5208], ["O", 0.0531, 0.5126, 0.7777], ["O", 0.1488, 0.0985, 0.8075], ["O", 0.4506, 0.3757, 0.4941], ["B", 0.766, 0.7057, 0.6732], ["B", 0.0386, 0.852, 0.9312], ["B", 0.9642, 0.7047, 0.6428], ["O", 0.8789, 0.7428, 0.6667], ["B", 0.0775, 0.3401, 0.6011], ["O", 0.2174, 0.9887, 0.7547], ["O", 0.4356, 0.5652, 0.8028], ["O", 0.4796, 0.0072, 0.5431], ["O", 0.0857, 0.0769, 0.4302], ["B", 0.1274, 0.0258, 0.7771], ["O", 0.9339, 0.1994, 0.908], ["B", 0.2868, 0.099, 0.6769], ["O", 0.8072, 0.4823, 0.4806], ["B", 0.3811, 0.6312, 0.8296], ["O", 0.0045, 0.8217, 0.5651], ["O", 0.0339, 0.3632, 0.7308], ["O", 0.1824, 0.6819, 0.9869], ["B", 0.4628, 0.4545, 0.7901], ["O", 0.0983, 0.5394, 0.8556], ["O", 0.6677, 0.9211, 0.7377], ["B", 0.7359, 0.9009, 0.5119], ["O", 0.6067, 0.988, 0.799], ["O", 0.925, 0.5838, 0.8911], ["B", 0.8855, 0.1588, 0.705], ["B", 0.3297, 0.0148, 0.743], ["O", 0.487, 0.3627, 0.8143], ["O", 0.6773, 0.1611, 0.9126], ["O", 0.1945, 0.409, 0.6702], ["O", 0.3166, 0.8685, 0.8794], ["B", 0.4709, 0.4756, 0.7164], ["O", 0.8874, 0.8922, 0.4211], ["O", 0.0698, 0.5128, 0.4417], ["B", 0.7448, 0.4601, 0.5135], ["B", 0.9462, 0.7172, 0.5604], ["B", 0.2743, 0.8133, 0.5049], ["O", 0.1524, 0.7075, 0.445], ["B", 0.0686, 0.0889, 0.8366], ["O", 0.1966, 0.555, 0.4904], ["B", 0.6124, 0.2148, 0.9398], ["O", 0.9107, 0.5186, 0.8279], ["O", 0.4262, 0.9528, 0.8302], ["O", 0.6127, 0.7018, 0.9805], ["O", 0.6045, 0.1626, 0.9755], ["B", 0.8617, 0.5132, 0.9158], ["O", 0.298, 0.5818, 0.8527], ["O", 0.8749, 0.1711, 0.5438], ["O", 0.8574, 0.2519, 0.7282], ["O", 0.616, 0.726, 0.9145], ["O", 0.8969, 0.1738, 0.6667], ["O", 0.3429, 0.8282, 0.9857], ["O", 0.8057, 0.0062, 0.7797], ["B", 0.1389, 0.5954, 0.4582], ["O", 0.045, 0.7863, 0.6305], ["B", 0.8774, 0.9189, 0.4586], ["B", 0.5671, 0.6077, 0.6013], ["B", 0.6921, 0.9726, 0.772], ["O", 0.3736, 0.4782, 0.6937], ["O", 0.41, 0.35, 0.9785], ["B", 0.2149, 0.0395, 0.5134], ["B", 0.6771, 0.5363, 0.8333], ["O", 0.4886, 0.9616, 0.4781], ["O", 0.7865, 0.8642, 0.4781], ["B", 0.7051, 0.6855, 0.783], ["O", 0.1383, 0.1257, 0.9777], ["B", 0.2576, 0.4562, 0.6996], ["O", 0.7493, 0.2918, 0.4584], ["B", 0.2015, 0.2978, 0.6567], ["B", 0.9482, 0.4768, 0.7935], ["O", 0.8571, 0.4061, 0.4177], ["O", 0.6237, 0.6055, 0.4263], ["O", 0.7766, 0.7644, 0.8008], ["B", 0.2817, 0.7301, 0.9705], ["B", 0.8116, 0.8061, 0.8354], ["O", 0.3054, 0.5322, 0.5451], ["B", 0.6162, 0.5558, 0.6686], ["O", 0.4694, 0.211, 0.5366], ["B", 0.3891, 0.351, 0.461], ["B", 0.0543, 0.0556, 0.4674], ["O", 0.8292, 0.7181, 0.552], ["O", 0.7934, 0.9774, 0.5356], ["O", 0.0057, 0.6121, 0.5651], ["O", 0.8779, 0.3983, 0.7747], ["B", 0.9053, 0.1881, 0.8704], ["O", 0.743, 0.8019, 0.8671], ["O", 0.9721, 0.5904, 0.6312], ["O", 0.562, 0.3222, 0.9325], ["B", 0.4538, 0.3286, 0.53], ["B", 0.1519, 0.0064, 0.6331], ["O", 0.6809, 0.5763, 0.7967], ["B", 0.3378, 0.5482, 0.9359], ["O", 0.9341, 0.307, 0.9665], ["O", 0.6729, 0.4179, 0.84], ["O", 0.2249, 0.9215, 0.5075], ["B", 0.979, 0.5483, 0.8587], ["O", 0.2919, 0.1046, 0.5343], ["B", 0.0966, 0.4546, 0.7465], ["B", 0.9822, 0.9053, 0.8654], ["B", 0.9043, 0.0156, 0.7577], ["B", 0.8088, 0.4012, 0.452], ["B", 0.4858, 0.9777, 0.7973], ["B", 0.5307, 0.9459, 0.5148], ["O", 0.1353, 0.9449, 0.5999], ["O", 0.3463, 0.6693, 0.9435], ["O", 0.3085, 0.2619, 0.4606], ["B", 0.0257, 0.5529, 0.5982], ["B", 0.9632, 0.1079, 0.6423], ["O", 0.9925, 0.1777, 0.8435], ["O", 0.2376, 0.4884, 0.9417], ["O", 0.6846, 0.886, 0.952], ["O", 0.7073, 0.3467, 0.5212], ["B", 0.468, 0.3865, 0.9461], ["O", 0.4776, 0.6044, 0.5756], ["O", 0.5776, 0.5076, 0.7017], ["O", 0.9904, 0.2946, 0.5791], ["O", 0.8975, 0.0505, 0.7204], ["O", 0.0968, 0.4575, 0.5994], ["O", 0.6723, 0.6608, 0.5915], ["O", 0.6225, 0.8692, 0.5198], ["O", 0.2035, 0.4886, 0.7328], ["O", 0.9177, 0.8614, 0.836], ["O", 0.7155, 0.142, 0.5037], ["B", 0.6427, 0.7763, 0.9486], ["O", 0.1442, 0.267, 0.6237], ["B", 0.7392, 0.6405, 0.5601], ["O", 0.3465, 0.0532, 0.7068], ["O", 0.4088, 0.4161, 0.4288], ["O", 0.3938, 0.9032, 0.4219], ["B", 0.413, 0.5147, 0.5607], ["O", 0.2617, 0.2168, 0.6779], ["O", 0.0586, 0.0466, 0.6548], ["B", 0.2155, 0.818, 0.8918], ["O", 0.0132, 0.99, 0.7715], ["O", 0.123, 0.0962, 0.4963], ["O", 0.5462, 0.5649, 0.637], ["O", 0.4655, 0.4326, 0.7523], ["B", 0.6869, 0.1964, 0.8749], ["O", 0.7927, 0.1866, 0.857], ["O", 0.6898, 0.7902, 0.6868], ["O", 0.2416, 0.7248, 0.5281], ["O", 0.7314, 0.5935, 0.6671], ["B", 0.0615, 0.8505, 0.598], ["B", 0.1857, 0.6182, 0.8607], ["O", 0.1583, 0.7302, 0.8722], ["O", 0.4426, 0.4897, 0.9282], ["O", 0.5905, 0.2351, 0.8555], ["O", 0.262, 0.0286, 0.6461], ["O", 0.6635, 0.6067, 0.864], ["O", 0.4299, 0.9981, 0.7638], ["B", 0.9131, 0.2999, 0.9289], ["O", 0.9903, 0.8368, 0.9656], ["O", 0.4108, 0.7484, 0.8303]]}, "definitions": "The barrier for holes is the channel's valence edge less the insulator's, and that for electrons is the insulator's conduction edge less the channel's. By our own rule, the glass's valence edge passes over one filled level for every 20 anions, which in oxides usually puts it 0.2 to 0.7 eV under the highest, and with nitrogen can put it further. Its conduction edge passes over up to as many empty levels that are spread over fewer than ten atoms.", "run_times": ["r²SCAN and HSE06 on the channel's crystal in our DFT code (8 atoms): 85 s on 16 vCPUs (Intel Xeon).", "melt, quench and vibrations of the glass with PET-MAD, 6 runs (130 atoms): 1,594 to 1,760 s each on 4 vCPUs (Intel Xeon).", "r²SCAN relaxation of the glass in our DFT code, 6 runs (130 atoms): 505 to 1,236 s each on 16 vCPUs (AMD EPYC, Intel Xeon).", "levels of the glass in our DFT code, once with HSE06 and twice with dielectric-dependent PBE0, 6 runs (130 atoms): 222 to 370 s each on 16 vCPUs (AMD EPYC, Intel Xeon).", "melt and quench of the insulator on the channel with PET-MAD, 10 runs (265 atoms): 843 to 1,855 s each on 16 vCPUs (AMD EPYC, Intel Xeon).", "r²SCAN relaxation of the stack in our DFT code, 10 runs (265 atoms): 224 to 879 s each on 16 vCPUs (AMD EPYC, Intel Xeon)."]}